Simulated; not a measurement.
{"formula": "Li3W(PO4)2", "space_group": "C2/m", "property": "electric field gradients and quadrupole couplings", "method": {"name": "r²SCAN+U (U = 3 eV on W)", "program": "dft", "known_error": "In our tests on 74 crystals, none a known magnet or with a U, 83 quadrupole couplings lay typically 10% from the measured ones, but small ones can be far off, and in four salts with nearly degenerate d orbitals Fe's Mössbauer splittings were mostly 1.6 to 3 times too large."}, "notes": ["The gradients are for atoms at rest. Vzz is the tensor's principal value of largest size. A coupling is the size of eQVzz/h, for the isotope's tabulated quadrupole moment Q (Stone, IAEA, INDC(NDS)-0833, 2021). A site's number counts its element's sites in the structure's order.", "Spin–orbit coupling is left out, which can move the gradients at and beside W. In our tests it moved some heavy elements' by next to nothing, and Bi's in Bi₂Se₃ by over half.", "We haven't compared a gradient at W with measurement, so the known error doesn't cover it.", "The gradients are those of the magnetic state, whose order, uneven filling of the orbitals or slight distortion can give a site a gradient or an asymmetry that the structure's symmetry forbids. Where it makes a site's atoms differ, the largest is given. An NQR line leaves out the hyperfine field of that order, which would split it.", "The remaining notes are on the crystal's structure and ground state.", "The gap in r²SCAN+U may be too narrow, but a U on Mo or W can also open a gap in a crystal that is really a metal.", "The magnetic orders were compared without spin–orbit coupling, which is strong on W, and can change which is lowest.", "r²SCAN+U can choose the wrong magnetic order, or give one to a crystal that really has none."], "caution": "Some of these results are doubtful; see the notes after them.", "structure": {"cell": {"a": 8.342, "b": 5.529, "c": 6.136, "beta": 90.19}, "sites": [["Li", "2a", 0, 0, 0], ["Li", "4i", 0.3339, 0, 0.2196], ["W", "2c", 0, 0, 0.5], ["P", "4i", 0.3512, 0, 0.7376], ["O", "4i", 0.2425, 0, 0.9326], ["O", "4i", 0.2546, 0, 0.5227], ["O", "8j", 0.0332, 0.2771, 0.2589]], "relaxed_in": "r²SCAN+U (U = 3 eV on W)", "starting_structure": "a calculated one from the Alexandria database"}, "values": {"sites": {"Li1": {"Vzz_1e21_V_per_m2": 0.149, "asymmetry": 1.0, "isotope": "7Li", "quadrupole_coupling_size_MHz": 0.144, "highest_NQR_line_MHz": 0.083}, "Li2": {"Vzz_1e21_V_per_m2": -0.25, "asymmetry": 0.04, "Vzz_axis": "towards a neighbouring O", "isotope": "7Li", "quadrupole_coupling_size_MHz": 0.238, "highest_NQR_line_MHz": 0.119}, "W": {"Vzz_1e21_V_per_m2": 9.03, "asymmetry": 0.73}, "P": {"Vzz_1e21_V_per_m2": -2.64, "asymmetry": 0.01}, "O1": {"Vzz_1e21_V_per_m2": 8.4, "asymmetry": 0.28, "isotope": "17O", "quadrupole_coupling_size_MHz": 5.2, "highest_NQR_line_MHz": 1.54}, "O2": {"Vzz_1e21_V_per_m2": 9.68, "asymmetry": 0.58, "isotope": "17O", "quadrupole_coupling_size_MHz": 5.99, "highest_NQR_line_MHz": 1.7}, "O3": {"Vzz_1e21_V_per_m2": 9.64, "asymmetry": 0.35, "isotope": "17O", "quadrupole_coupling_size_MHz": 5.97, "highest_NQR_line_MHz": 1.75}}}, "ground_state": {"method": "r²SCAN+U", "program": "dft", "energy_above_hull_meV_per_atom": 31, "magnetic_order": "antiferromagnetic"}, "notes_on_the_results": {"notes": ["Where the asymmetry is near 1, Vzz's sign and axis say little.", "The remaining notes are on the crystal's structure and ground state.", "The lowest calculated mixture of competing phases rests on the fitted energy of W, with which that metal's compounds are usually off by 0.1 eV for each of its atoms, and seldom by over 0.3. Alloys and other metal-rich compounds of W are left out in r²SCAN+U, and one of them might lower the mixture."]}, "run_times": {"this_property": ["r²SCAN+U single point with electric field gradients (28 atoms, 144 k-points, spin-polarised): 33 s on 16 vCPUs (Intel Xeon)."]}}